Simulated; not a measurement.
{"material": "amorphous TaYO₄ on monolayer WSe₂", "family": "amorphous insulators on monolayer channels", "design": {"channel": "WSe2", "host": "Y", "guest": "Ta", "share": 0.5, "nitrogen": 0}, "what": "one periodic stack of amorphous TaYO₄ and monolayer WSe₂, with two interfaces", "formula": "Ta19W12Y19H8O80Se24", "method": "A stack is periodic, with one perfect trigonal prismatic sheet of 12 formula units between the two faces of a film of the insulator. The film was melted and quenched alone by the learned potential PET-MAD, with every mass set to 25 u, and four hydrogens on each face, which extra anions balance (two H₂O in an oxide). Restraints kept it within 21 Å, the anions apart, and each hydrogen on an anion near its face. That potential, with D3's dispersion, laid the sheet on the film and set the stack's height. Then r²SCAN+rVV10 relaxed its atoms for up to about eight steps at Γ, and r²SCAN at one other k-point lined up the sheet and the film's middle by the potentials at their atoms. The insulator's edges are medians over 6 cells of the glass alone, which PET-MAD quenched and r²SCAN relaxed. They are from PBE0 with 1/ε∞ of exact exchange, in one snapshot of PET-MAD's zero-point and 300 K vibrations. The sheet is cut from the 2H crystal, as r²SCAN+rVV10 relaxes that. Its edges are the free sheet's in HSE06, each moved as spin–orbit coupling moves r²SCAN's. The code is our DFT code, but for the crystal, the spin–orbit shifts and the glass's ε∞, which are VASP's.", "check_against_measurements": {"summary": "This method failed its check, against 20 barriers for holes by photoemission on MoS₂ and WS₂ of one or more layers. A change of insulator was 1.31 eV off (root mean square), where 0.5 was allowed and predicting no change gives 1.28. The values were 1.0 eV off, and the worst, one each of TiO₂ and ZnO, 2.5 eV. Three changes of channel on silica were 0.95 eV off, against 0.57. Six conduction edges by internal photoemission were from 0.4 eV too low to 1.4 eV too high. These figures are from before hydrogen was tethered to the anions in the melt. The channel's gap, which the barrier for electrons subtracts, is unchecked, as are the density, the permittivity and the bonds.", "properties": {}}, "caveats": ["The barriers rest on the dipoles of the film's faces, which the potential and the assumed amount of hydrogen set, and the standard errors leave that out. The potential feels no long-range field, and nothing keeps a film unpolarised. So a stack's barriers are for the film's middle, between faces whose own can differ by 2 eV. An insulator that is grown on a sheet may meet it quite differently, and its screening of the sheet's gap isn't included.", "A stack has a gap if r²SCAN gives it over 0.3 eV at its one k-point. The others are averaged in, and the mean is unsound if they are the majority.", "By our own rule, a cell is partly crystallised if its cations' strongest Bragg peak is over half a perfect crystal's. Glassy ones have 0.15 to 0.4 of it, and some lie between.", "The hybrid's gaps of these glasses can miss those of real films by about 2 eV either way. Silica's is 9.9 eV against a measured 8.9 (Afanas'ev and Stesmans, 2000).", "The quick quench leaves defects in some films, such as molecules of water, or silicon with under four anions."], "this_stack": {"electron_barrier_ev": 1.906, "hole_barrier_ev": 2.264, "r2scan_gap_at_one_k_point_ev": 2.281}, "mean_of_all_stacks": {"electron_barrier_ev": 1.547, "hole_barrier_ev": 2.622, "percent_with_a_gap": 100.0}, "partly_crystallised": false, "strongest_bragg_peak_of_the_cations": 0.198, "closest_pair_across_without_hydrogen": {"atoms": "Se–O", "angstrom": 2.98}, "hydrogens_on_no_anion": 0, "oxygens_with_two_or_more_hydrogens": 2, "quench_ps": 15.0, "structure_from_learned_potential": {"lattice_angstrom": [[11.424, 0.0, 0.0], [-5.712, 9.894, 0.0], [0.0, 0.0, 24.673]], "sites_fractional": [["W", 0.1608, 0.6835, 0.0757], ["Se", 0.8286, 0.3516, 0.0071], ["Se", 0.8293, 0.3514, 0.1424], ["W", 0.3288, 0.0195, 0.0768], ["Se", 0.9956, 0.6846, 0.0078], ["Se", 0.9946, 0.6847, 0.1422], ["W", 0.1616, 0.184, 0.0758], ["Se", 0.8281, 0.8501, 0.0078], ["Se", 0.8295, 0.8529, 0.143], ["W", 0.3271, 0.5164, 0.076], ["Se", 0.9965, 0.1839, 0.0074], ["Se", 0.9946, 0.1845, 0.1425], ["W", 0.4966, 0.8534, 0.0759], ["Se", 0.163, 0.5184, 0.0078], ["Se", 0.1588, 0.5155, 0.1421], ["W", 0.4953, 0.3512, 0.0763], ["Se", 0.1628, 0.018, 0.0085], ["Se", 0.1606, 0.0174, 0.1437], ["W", 0.6634, 0.6847, 0.0764], ["Se", 0.3289, 0.351, 0.0087], ["Se", 0.3277, 0.3507, 0.1436], ["W", 0.8291, 0.0181, 0.0749], ["Se", 0.496, 0.684, 0.0099], ["Se", 0.4949, 0.6856, 0.1429], ["W", 0.6624, 0.1853, 0.0749], ["Se", 0.3282, 0.8534, 0.01], ["Se", 0.3283, 0.8505, 0.1436], ["W", 0.8285, 0.5178, 0.0752], ["Se", 0.4943, 0.1847, 0.0085], ["Se", 0.4971, 0.1855, 0.1436], ["W", 0.995, 0.8515, 0.0754], ["Se", 0.6611, 0.5177, 0.0085], ["Se", 0.663, 0.5178, 0.1435], ["W", 0.9948, 0.3503, 0.0744], ["Se", 0.6617, 0.0177, 0.0075], ["Se", 0.6639, 0.0208, 0.142], ["O", 0.0802, 0.4652, 0.3386], ["O", 0.4086, 0.2287, 0.7033], ["O", 0.3456, 0.6564, 0.5959], ["Ta", 0.7405, 0.7376, 0.8352], ["Y", 0.1751, 0.3306, 0.7862], ["Ta", 0.0429, 0.3187, 0.5433], ["Y", 0.64, 0.3333, 0.3811], ["O", 0.0615, 0.6753, 0.3669], ["O", 0.5431, 0.8968, 0.3533], ["Ta", 0.4203, 0.6699, 0.8502], ["O", 0.5157, 0.8332, 0.6834], ["O", 0.3165, 0.6416, 0.4737], ["O", 0.961, 0.2119, 0.8144], ["Y", 0.1021, 0.8316, 0.4299], ["O", 0.9141, 0.5137, 0.7864], ["Y", 0.8854, 0.7017, 0.3221], ["O", 0.2895, 0.21, 0.4611], ["O", 0.3669, 0.9332, 0.6525], ["O", 0.2929, 0.8239, 0.2953], ["O", 0.6367, 0.1563, 0.32], ["Ta", 0.7948, 0.0664, 0.8063], ["O", 0.395, 0.861, 0.5428], ["Y", 0.4864, 0.9628, 0.7411], ["Y", 0.486, 0.1523, 0.6196], ["O", 0.8546, 0.2618, 0.5467], ["O", 0.2, 0.7288, 0.7226], ["O", 0.8754, 0.7285, 0.409], ["Ta", 0.1336, 0.6424, 0.3009], ["O", 0.0313, 0.2831, 0.6209], ["O", 0.5245, 0.1284, 0.422], ["Ta", 0.0267, 0.5435, 0.7276], ["O", 0.6363, 0.8225, 0.5948], ["O", 0.5295, 0.553, 0.544], ["Ta", 0.7053, 0.0397, 0.3158], ["O", 0.8011, 0.7387, 0.6299], ["O", 0.6687, 0.1243, 0.807], ["Y", 0.253, 0.441, 0.3131], ["O", 0.1423, 0.1798, 0.7221], ["O", 0.0253, 0.3054, 0.4641], ["Y", 0.8065, 0.2134, 0.6354], ["Ta", 0.9892, 0.0817, 0.3213], ["Y", 0.443, 0.7548, 0.2787], ["O", 0.7912, 0.919, 0.8506], ["O", 0.962, 0.92, 0.2986], ["Ta", 0.398, 0.5227, 0.5934], ["Y", 0.7142, 0.3498, 0.5136], ["Y", 0.799, 0.5414, 0.6275], ["O", 0.3226, 0.386, 0.386], ["O", 0.5688, 0.9232, 0.4638], ["O", 0.4807, 0.7947, 0.7968], ["O", 0.8741, 0.3995, 0.6888], ["O", 0.4601, 0.5572, 0.2693], ["Ta", 0.2673, 0.1948, 0.3789], ["O", 0.5213, 0.1499, 0.5282], ["Y", 0.4046, 0.4458, 0.4678], ["Y", 0.7081, 0.3266, 0.7535], ["O", 0.2631, 0.9651, 0.4969], ["Ta", 0.19, 0.0746, 0.5188], ["O", 0.6193, 0.1582, 0.699], ["O", 0.2634, 0.5155, 0.8404], ["O", 0.7131, 0.4905, 0.318], ["O", 0.0445, 0.9676, 0.4701], ["O", 0.8162, 0.3844, 0.4316], ["Y", 0.9178, 0.0614, 0.4573], ["Y", 0.4042, 0.0073, 0.3488], ["O", 0.0944, 0.6687, 0.48], ["O", 0.5554, 0.3393, 0.8182], ["O", 0.8891, 0.1431, 0.2812], ["O", 0.3847, 0.7562, 0.9073], ["Y", 0.6921, 0.8095, 0.6866], ["O", 0.8699, 0.0126, 0.6325], ["O", 0.1552, 0.7601, 0.5913], ["O", 0.3386, 0.864, 0.4208], ["Ta", 0.4571, 0.0025, 0.4789], ["O", 0.264, 0.4062, 0.5426], ["O", 0.8577, 0.6727, 0.8506], ["O", 0.7167, 0.7138, 0.2735], ["Ta", 0.8586, 0.8843, 0.5823], ["O", 0.119, 0.453, 0.7358], ["O", 0.6855, 0.3277, 0.6049], ["O", 0.0557, 0.1502, 0.5357], ["Ta", 0.172, 0.8219, 0.6651], ["Ta", 0.2611, 0.1079, 0.749], ["O", 0.1442, 0.9629, 0.6901], ["O", 0.2141, 0.0046, 0.3733], ["O", 0.4275, 0.2259, 0.3447], ["O", 0.3309, 0.3676, 0.6431], ["O", 0.642, 0.9258, 0.2563], ["O", 0.8195, 0.0189, 0.3707], ["O", 0.6133, 0.0481, 0.6029], ["O", 0.0444, 0.9439, 0.5795], ["Ta", 0.4719, 0.4296, 0.7006], ["Y", 0.7318, 0.6523, 0.4741], ["Y", 0.0268, 0.483, 0.4229], ["O", 0.4133, 0.4542, 0.7653], ["Ta", 0.4519, 0.7542, 0.421], ["Ta", 0.2148, 0.688, 0.5347], ["O", 0.5674, 0.635, 0.8671], ["O", 0.0672, 0.132, 0.3929], ["O", 0.5513, 0.6672, 0.4355], ["Y", 0.1179, 0.1497, 0.6358], ["O", 0.8011, 0.8671, 0.5098], ["O", 0.5263, 0.5931, 0.6602], ["O", 0.6504, 0.4586, 0.704], ["O", 0.2383, 0.5869, 0.2556], ["O", 0.0996, 0.506, 0.5524], ["O", 0.9992, 0.6428, 0.262], ["O", 0.3591, 0.647, 0.3577], ["O", 0.7174, 0.7194, 0.7641], ["O", 0.1791, 0.2129, 0.3051], ["O", 0.9894, 0.6585, 0.673], ["O", 0.7711, 0.0008, 0.7379], ["O", 0.5922, 0.4292, 0.4526], ["O", 0.2621, 0.191, 0.8125], ["O", 0.3317, 0.9997, 0.7721], ["Ta", 0.5022, 0.8632, 0.6082], ["O", 0.2908, 0.1477, 0.5848], ["O", 0.799, 0.5611, 0.5388], ["H", 0.6586, 0.4659, 0.2858], ["H", 0.6177, 0.6449, 0.2728], ["H", 0.4491, 0.5275, 0.232], ["H", 0.7286, 0.798, 0.2591], ["H", 0.4812, 0.2571, 0.8334], ["H", 0.4121, 0.8494, 0.9137], ["H", 0.5097, 0.3895, 0.8083], ["H", 0.8864, 0.6165, 0.8292]]}, "structure_after_r2scan": {"lattice_angstrom": [[11.424, 0.0, 0.0], [-5.712, 9.894, 0.0], [0.0, 0.0, 24.673]], "sites_fractional": [["W", 0.1322, 0.7297, 0.0784], ["Se", 0.7994, 0.3971, 0.0105], ["Se", 0.8002, 0.397, 0.1463], ["W", 0.2995, 0.0642, 0.0789], ["Se", 0.9663, 0.7303, 0.0105], ["Se", 0.9665, 0.7309, 0.1462], ["W", 0.1324, 0.2295, 0.0785], ["Se", 0.799, 0.8961, 0.0111], ["Se", 0.8019, 0.8981, 0.1469], ["W", 0.2979, 0.5627, 0.0789], ["Se", 0.9657, 0.2292, 0.0108], ["Se", 0.9663, 0.2308, 0.1463], ["W", 0.4671, 0.8982, 0.0793], ["Se", 0.1325, 0.5632, 0.0105], ["Se", 0.1306, 0.5629, 0.1457], ["W", 0.4662, 0.3968, 0.0786], ["Se", 0.1332, 0.0637, 0.0108], ["Se", 0.1324, 0.0633, 0.1466], ["W", 0.6346, 0.7303, 0.0797], ["Se", 0.2993, 0.397, 0.0109], ["Se", 0.2984, 0.3961, 0.1463], ["W", 0.7994, 0.0633, 0.0789], ["Se", 0.4681, 0.7304, 0.0126], ["Se", 0.4654, 0.7295, 0.1464], ["W", 0.6331, 0.2307, 0.0784], ["Se", 0.3004, 0.898, 0.0117], ["Se", 0.2985, 0.8965, 0.1467], ["W", 0.8004, 0.5637, 0.0785], ["Se", 0.4659, 0.2304, 0.0109], ["Se", 0.4666, 0.2305, 0.1465], ["W", 0.9666, 0.8969, 0.0784], ["Se", 0.6334, 0.5641, 0.0112], ["Se", 0.6339, 0.5621, 0.1464], ["W", 0.9659, 0.3967, 0.0781], ["Se", 0.6329, 0.0634, 0.011], ["Se", 0.6339, 0.0657, 0.1466], ["O", 0.0908, 0.4516, 0.3363], ["O", 0.4236, 0.2152, 0.7032], ["O", 0.3576, 0.6443, 0.595], ["Ta", 0.7142, 0.731, 0.8437], ["Y", 0.188, 0.3189, 0.7834], ["Ta", 0.0551, 0.3078, 0.5405], ["Y", 0.6484, 0.3212, 0.3793], ["O", 0.0733, 0.6622, 0.3641], ["O", 0.557, 0.8835, 0.3524], ["Ta", 0.3993, 0.674, 0.854], ["O", 0.5268, 0.8205, 0.684], ["O", 0.3309, 0.6302, 0.474], ["O", 0.9742, 0.2001, 0.8115], ["Y", 0.1129, 0.8162, 0.428], ["O", 0.9302, 0.4884, 0.782], ["Y", 0.8979, 0.6871, 0.3199], ["O", 0.298, 0.1947, 0.4601], ["O", 0.3798, 0.9196, 0.6514], ["O", 0.3052, 0.8096, 0.294], ["O", 0.648, 0.1451, 0.3186], ["Ta", 0.803, 0.0617, 0.8068], ["O", 0.4061, 0.8484, 0.542], ["Y", 0.5023, 0.9568, 0.7394], ["Y", 0.4963, 0.1388, 0.6176], ["O", 0.8656, 0.25, 0.5436], ["O", 0.2133, 0.71, 0.7195], ["O", 0.8854, 0.7118, 0.4063], ["Ta", 0.1451, 0.6287, 0.2977], ["O", 0.0399, 0.2653, 0.6174], ["O", 0.5352, 0.1153, 0.4208], ["Ta", 0.0412, 0.5247, 0.723], ["O", 0.6453, 0.8069, 0.5955], ["O", 0.542, 0.5385, 0.5433], ["Ta", 0.7152, 0.0282, 0.313], ["O", 0.8078, 0.7216, 0.6317], ["O", 0.6838, 0.1277, 0.8048], ["Y", 0.2635, 0.4271, 0.3123], ["O", 0.1573, 0.1693, 0.7187], ["O", 0.0391, 0.2967, 0.4616], ["Y", 0.8165, 0.1988, 0.6322], ["Ta", 0.9973, 0.0649, 0.3204], ["Y", 0.4551, 0.7407, 0.2784], ["O", 0.7827, 0.9164, 0.8555], ["O", 0.974, 0.9052, 0.2967], ["Ta", 0.4108, 0.5101, 0.5924], ["Y", 0.7228, 0.3369, 0.5109], ["Y", 0.8139, 0.528, 0.6248], ["O", 0.3326, 0.3716, 0.3854], ["O", 0.5799, 0.9101, 0.463], ["O", 0.4884, 0.8023, 0.803], ["O", 0.8858, 0.3888, 0.6821], ["O", 0.4712, 0.545, 0.2688], ["Ta", 0.2764, 0.1802, 0.3776], ["O", 0.5316, 0.1358, 0.527], ["Y", 0.4144, 0.4329, 0.4667], ["Y", 0.724, 0.3197, 0.7504], ["O", 0.2746, 0.952, 0.4943], ["Ta", 0.1976, 0.0585, 0.5169], ["O", 0.6349, 0.1488, 0.6959], ["O", 0.264, 0.5156, 0.8307], ["O", 0.7355, 0.4718, 0.3137], ["O", 0.0502, 0.9461, 0.47], ["O", 0.8249, 0.371, 0.4296], ["Y", 0.9257, 0.043, 0.4563], ["Y", 0.4159, 0.994, 0.3472], ["O", 0.1073, 0.6538, 0.4784], ["O", 0.5725, 0.3326, 0.8157], ["O", 0.8997, 0.1276, 0.2793], ["O", 0.3237, 0.7404, 0.9052], ["Y", 0.6992, 0.7927, 0.6896], ["O", 0.8782, 0.9972, 0.6331], ["O", 0.1682, 0.7479, 0.5902], ["O", 0.3507, 0.8486, 0.4193], ["Ta", 0.4672, 0.9892, 0.4776], ["O", 0.2746, 0.3959, 0.5417], ["O", 0.8297, 0.6706, 0.8691], ["O", 0.7254, 0.7004, 0.2757], ["Ta", 0.8613, 0.8655, 0.5833], ["O", 0.1296, 0.4291, 0.727], ["O", 0.6938, 0.3152, 0.602], ["O", 0.0703, 0.1402, 0.5318], ["Ta", 0.1835, 0.8073, 0.6643], ["Ta", 0.2716, 0.094, 0.747], ["O", 0.1533, 0.9472, 0.6898], ["O", 0.2272, 0.9902, 0.3729], ["O", 0.4369, 0.2114, 0.3436], ["O", 0.3481, 0.3511, 0.6397], ["O", 0.6462, 0.9177, 0.2529], ["O", 0.8304, 0.0065, 0.369], ["O", 0.623, 0.033, 0.6008], ["O", 0.0485, 0.9297, 0.5786], ["Ta", 0.4836, 0.4154, 0.6991], ["Y", 0.7433, 0.6402, 0.4721], ["Y", 0.0352, 0.4698, 0.4199], ["O", 0.4232, 0.4317, 0.7648], ["Ta", 0.4636, 0.742, 0.4199], ["Ta", 0.2275, 0.6739, 0.5334], ["O", 0.5432, 0.6426, 0.8781], ["O", 0.0758, 0.1099, 0.3924], ["O", 0.5622, 0.6533, 0.4342], ["Y", 0.1262, 0.1337, 0.6332], ["O", 0.8095, 0.8523, 0.5097], ["O", 0.5305, 0.5811, 0.6614], ["O", 0.6641, 0.4507, 0.7011], ["O", 0.25, 0.5721, 0.254], ["O", 0.1106, 0.4938, 0.5533], ["O", 0.0122, 0.6302, 0.258], ["O", 0.368, 0.6329, 0.3573], ["O", 0.6999, 0.7036, 0.7724], ["O", 0.1883, 0.1986, 0.3054], ["O", 0.002, 0.6469, 0.672], ["O", 0.7732, 0.9855, 0.74], ["O", 0.6024, 0.4162, 0.4513], ["O", 0.2658, 0.1721, 0.8109], ["O", 0.3406, 0.9834, 0.7689], ["Ta", 0.5108, 0.8487, 0.6082], ["O", 0.2976, 0.1268, 0.5833], ["O", 0.8119, 0.5503, 0.5364], ["H", 0.7115, 0.4378, 0.2773], ["H", 0.627, 0.6286, 0.273], ["H", 0.4605, 0.5115, 0.2322], ["H", 0.7403, 0.7811, 0.257], ["H", 0.5128, 0.2533, 0.8367], ["H", 0.3473, 0.8307, 0.9158], ["H", 0.5142, 0.3698, 0.8051], ["H", 0.8709, 0.6256, 0.8503]]}, "definitions": "The barrier for holes is the channel's valence edge less the insulator's, and that for electrons is the insulator's conduction edge less the channel's. By our own rule, the glass's valence edge passes over one filled level for every 20 anions, which in oxides usually puts it 0.2 to 0.7 eV under the highest, and with nitrogen can put it further. Its conduction edge passes over up to as many empty levels that are spread over fewer than ten atoms.", "run_times": ["r²SCAN and HSE06 on the channel in our DFT code, 2 runs (3 to 12 atoms): 24 to 45 s each on 16 vCPUs (AMD EPYC, Intel Xeon).", "melt, quench and vibrations of the glass with PET-MAD, 6 runs (96 atoms): 1,339 to 1,531 s each on 4 vCPUs (AMD EPYC).", "r²SCAN relaxation of the glass in our DFT code, 6 runs (96 atoms): 94 to 526 s each on 16 vCPUs (AMD EPYC, Intel Xeon).", "levels of the glass in our DFT code, once with HSE06 and twice with dielectric-dependent PBE0, 6 runs (96 atoms): 187 to 313 s each on 16 vCPUs (AMD EPYC, Intel Xeon).", "melt and quench of the film with PET-MAD, 16 runs (126 atoms): 1,295 to 3,818 s each on 4 vCPUs (AMD EPYC).", "relaxation of the sheet on the film with PET-MAD and D3, 16 runs (162 atoms): 469 to 949 s each on 4 vCPUs (AMD EPYC).", "r²SCAN+rVV10 relaxation of the stack in our DFT code, 16 runs (162 atoms): 74 to 158 s each on 16 vCPUs (AMD EPYC)."]}